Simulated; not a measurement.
{"formula": "Sc3ZrBi4", "space_group": "Cmmm", "property": "Bader charges", "method": {"name": "r²SCAN+rVV10, with Bader's analysis of the density", "program": "our DFT code", "known_error": "In our tests on over 100 crystals, our DFT code's and VASP's mean charges of an element differed by 0.01 e in the median, and by about 0.3 e at most, in perchlorates, where our DFT code's match a calculation with all the electrons."}, "notes": ["A Bader charge is not an oxidation state: in a salt it's usually smaller, and in an alloy it also counts how the atoms share the space.", "Our own script averages the atoms' charges, and gives any maximum of the density on a bond between two like atoms of a non-metal or metalloid to those atoms.", "Electrons between the atoms, as in an electride, count as an atom's unless the density has a maximum there.", "The values leave out spin–orbit coupling."], "values": {"mean_charges_e": {"Sc": 1.53, "Zr": 1.5, "Bi": -1.52}, "mean_basin_volumes_Å3": {"Sc": 12.7, "Zr": 17.1, "Bi": 39.4}}, "structure": {"cell": {"a": 8.462, "b": 11.949, "c": 4.212}, "sites": [["Sc", "2a", 0, 0, 0], ["Sc", "4f", 0.25, 0.25, 0.5], ["Zr", "2b", 0.5, 0, 0], ["Bi", "4h", 0.2485, 0, 0.5], ["Bi", "4i", 0, 0.2493, 0]], "relaxed_in": "r²SCAN+rVV10", "starting_structure": "a calculated one from the Alexandria database"}, "ground_state": {"method": "r²SCAN+rVV10", "program": "our DFT code", "energy_above_hull_meV_per_atom": 43, "magnetic_order": "none"}, "run_times": {"this_property": ["Our DFT code, r²SCAN+rVV10 single point with Bader charges (8 atoms, 432 k-points): 10 s on 16 vCPUs (AMD EPYC)."]}}